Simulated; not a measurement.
{"formula": "Rh2Ir", "space_group": "Immm", "property": "orbital make-up of the electronic states", "method": {"name": "r²SCAN, with Löwdin's projections of the states", "program": "our DFT code", "known_error": "In our tests on 61 crystals, our DFT code and VASP agreed within 0.05 eV on a centre and 1 point on a share nine times in ten, but another choice of orbitals often changes a share by 10 to 60% of itself, and typically moves a centre by 0.1 eV, or by 0.3 for an early metal's d and 0.7 for a metal's p."}, "notes": ["Our DFT code projects the states on free atoms' orbitals, made orthogonal by Löwdin's method, and our own script averages over energy, so counts and shares are approximate.", "A shell's centre is the mean energy of the middle 80% of its filled states, over all its element's atoms, and its marks are the means around their 10% and 90% points. Its count includes its share of the bonds, so a formally empty shell has one too.", "Energies are from the Fermi level, and states are counted down to −12 eV. A shell may have gaps between its marks, so its centre is a mean and needn't be a level. Weight in a distant band can pull a mark far out, and the centre too.", "Densities of states are of both spins, and are converged to about 5%, except beside narrow peaks and in dips. Those at the Fermi level are averaged over about 0.1 eV, so beside a steep edge they take in its tail.", "The rest of the states lies in shells that aren't named, such as most elements' outer s, or in no orbital, as between the atoms. Most metals' empty p shells aren't projected on, so their neighbours' counts and shares take in part of that weight.", "These states are calculated without spin–orbit coupling, which would split Ir 5d."], "values": {"filled_shells": {"Rh 4d": {"electrons_per_atom": 8.1, "centre_eV": -3.29, "lower_mark_eV": -6.0, "upper_mark_eV": -0.8}, "Ir 5d": {"electrons_per_atom": 7.8, "centre_eV": -3.77, "lower_mark_eV": -6.2, "upper_mark_eV": -0.9}}, "states_at_the_fermi_level_per_eV_per_atom": 1.04, "mean_states_per_eV_per_atom_in_ranges_from_the_fermi_level": {"−1.5 to 0 eV": 1.1, "−0.3 to 0 eV": 0.92, "0 to 0.3 eV": 1.23, "0 to 1.5 eV": 1.08}, "shares_at_the_fermi_level_percent": {"Rh 4d": 61, "Ir 5d": 34, "the rest": 5}, "states_at_the_fermi_level_per_eV_per_atom_of_its_element": {"Rh 4d": 0.96, "Ir 5d": 1.08}}, "structure": {"cell": {"a": 2.697, "b": 3.817, "c": 8.08}, "sites": [["Rh", "4i", 0, 0, 0.3351], ["Ir", "2a", 0, 0, 0]], "relaxed_in": "r²SCAN", "starting_structure": "a calculated one from the Alexandria database"}, "ground_state": {"method": "r²SCAN", "program": "our DFT code", "energy_above_hull_meV_per_atom": 0, "magnetic_order": "none"}, "notes_on_the_results": {"notes": ["Within 1.5 eV of the Fermi level the density of states, per eV and atom and averaged over about 0.1 eV, is highest (1.78) at +0.55 eV. It stays above half of that from −0.18 to +1.03 eV. Within 1.5 eV of the Fermi level it is lowest (0.23) at the upper end of that range."]}, "run_times": {"this_property": ["Our DFT code, r²SCAN single point with density of states (3 atoms, 14×14×14 k-mesh, 26×26×26 k-mesh for the density of states): 22 s on 16 vCPUs (Intel Xeon)."]}}